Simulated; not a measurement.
{"formula": "TaCoAl5", "space_group": "P4/mmm", "property": "electric field gradients and quadrupole couplings", "method": {"name": "r²SCAN", "program": "dft", "known_error": "In our tests on 74 crystals, 83 quadrupole couplings of various elements lay typically 10% from the measured ones, and within 25% four times in five, though small ones can be far off."}, "notes": ["The gradients are for atoms at rest. Vzz is the tensor's principal value of largest size. A coupling is the size of eQVzz/h, for the isotope's tabulated quadrupole moment Q (Stone, IAEA, INDC(NDS)-0833, 2021). A site's number counts its element's sites in the structure's order.", "Spin–orbit coupling is left out, which can move the gradients at and beside Ta. In our tests it moved some heavy elements' by next to nothing, and Bi's in Bi₂Se₃ by over half.", "The remaining notes are on the crystal's structure and ground state.", "r²SCAN puts the magnetic metals Cr, Fe and Co too low in energy beside many of their compounds, so one that has been made can seem unstable, most of all where that element is among its competing phases."], "caution": "Some of these results are doubtful; see the notes after them.", "structure": {"cell": {"a": 4.038, "c": 6.496}, "sites": [["Ta", "1a", 0, 0, 0], ["Co", "1b", 0, 0, 0.5], ["Al", "1c", 0.5, 0.5, 0], ["Al", "4i", 0, 0.5, 0.3002]], "relaxed_in": "r²SCAN", "starting_structure": "a calculated one from the Alexandria database"}, "values": {"sites": {"Ta": {"Vzz_1e21_V_per_m2": -10.3, "asymmetry": 0.0, "isotope": "181Ta", "quadrupole_coupling_size_MHz": 787, "highest_NQR_line_MHz": 169}, "Co": {"Vzz_1e21_V_per_m2": 2.94, "asymmetry": 0.0, "isotope": "59Co", "quadrupole_coupling_size_MHz": 29.9, "highest_NQR_line_MHz": 6.4}, "Al1": {"Vzz_1e21_V_per_m2": 1.28, "asymmetry": 0.0, "Vzz_axis": "along c", "isotope": "27Al", "quadrupole_coupling_size_MHz": 4.55, "highest_NQR_line_MHz": 1.37}, "Al2": {"Vzz_1e21_V_per_m2": 3.94, "asymmetry": 0.46, "Vzz_axis": "at right angles to c", "isotope": "27Al", "quadrupole_coupling_size_MHz": 14.0, "highest_NQR_line_MHz": 4.04}}}, "ground_state": {"method": "r²SCAN", "program": "dft", "energy_above_hull_meV_per_atom": 97, "magnetic_order": "none"}, "notes_on_the_results": {"notes": ["By Löwdin's projections, Al1's p orbital along the axis of Vzz holds 0.72 electrons, and the two across it 0.77 each on average; Al2's p orbital along the axis of Vzz holds 0.60 electrons, and the two across it 0.80 each on average. These counts move charge from anions to cations, so they compare only between sites with like neighbours, and to about 0.03 electron. In our tests such counts followed large changes of a gradient, but not always those of about 10%.", "At Ta and Co, a coarser mesh of k-points may change the gradient by up to a quarter, or by 0.04 × 10²¹ V/m² where it is small."]}, "run_times": {"this_property": ["r²SCAN single point with electric field gradients (7 atoms, 3,600 k-points): 6 s on 16 vCPUs (AMD EPYC).", "r²SCAN single point with electric field gradients (7 atoms, 1,694 k-points): 9 s on 4 vCPUs (AMD EPYC).", "r²SCAN single point (7 atoms, 810 k-points): 7 s on 4 vCPUs (AMD EPYC).", "Together these used 2.7 vCPU-minutes."]}}